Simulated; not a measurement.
{"what": "the Si 2p XPS line at a defect", "defect": "interstitial H", "place": "8.5 Å into the Si₀.₇₅Ge₀.₂₅ from interface 2, strained Si₀.₇₅Ge₀.₂₅(110) under SiO₂", "stack": "SiO₂ on strained Si₀.₇₅Ge₀.₂₅(110)", "series": ["XPS lines: interstitial H in a stack of SiO₂ on strained Si₀.₇₅Ge₀.₂₅(110), by its depth at interface 2, strained Si₀.₇₅Ge₀.₂₅(110) under SiO₂"], "model": "The clean cell has 231 atoms and is 10.9 × 11.5 Å in the plane. It repeats 19 Å of Si₀.₇₅Ge₀.₂₅ and 12 Å of amorphous SiO₂, with no vacuum. In the plane the Si₀.₇₅Ge₀.₂₅ has r²SCAN's lattice constant of Si (a = 5.444 Å). The alloy has its share of Ge in each plane, at random, but its atoms that bond to the film's anions are all Si, and so are those that bear H. Its band edges are those of a 16-atom cell, which in r²SCAN lay within 0.06 eV (about 10% of the gap) of the mean of six random 64-atom ones. The film is one small, fully bonded network of about 2.3 g/cm³, which stands in for the glass. The channel's atoms with one, two and three bonds to O number 10, 1 and 0 at interface 1, and 10, 0 and 0 at interface 2. The cell has the bonds of a model of SiO₂ on Si(110). That is one of 48 networks that were annealed by switching bonds under a model of springs, with six H atoms on chosen sorts of site. The learned potential PET-MAD relaxed the lowest, and r²SCAN chose among eight for a low energy, a clean gap, a small field in the channel and a usual density. The cell was aged until 47 anneals and pushes with PET-MAD proposed nothing that r²SCAN put 0.01 eV lower. r²SCAN then relaxed its atoms and its period. A real interface has many local structures, and this is only one.", "method": "XPS binding energies by ΔSCF in VASP 6.6.1, with plane waves to 420 eV and PAW potentials, in the screened hybrid HSE06, the meta-GGA r²SCAN and the GGA PBEsol, each self-consistent. A binding energy is the total energy with one core electron taken from one atom, less the ground state's, with the atoms held. The valence electrons relax about the hole. The hole is spherical and has no spin, and the other core electrons are frozen, so there are no multiplets, spin–orbit splittings, satellites or widths. The structures were relaxed beforehand in our DFT code's HSE06. The runs have the one k-point (¼, ¼, ¼). The electron leaves the cell, and the hole's periodic images are removed by this study's own solution of Komsa and Pasquarello's model, with the layers' calculated optical permittivities. That leaves a lone hole at its nearest interface, with the thick layer on each side going on for ever, and with any layer of under 8.5 Å between them as it is. No layer has free carriers. The defect has the lowest form that a search found near its site, from starts that were built by rule or proposed by learned potentials. It's named as it was built, and its bonds show what it became. Only a few of the added and near atoms have a hole. Most near ones were picked for a bond to an added atom or for the largest change of their potential in our DFT code, so they aren't typical. Each charge has the spin that a search for lower electronic states found in our DFT code, and keeps it with the hole. Of the charges that stayed at the defect, those given are up to three that HSE06 has lowest as the Fermi level crosses the gap of Si₀.₇₅Ge₀.₂₅, with the one at its top, and the neutral one of a bare O vacancy. None under −4 was tried, and those over +4 only for some impurities and added protons. The defect's own images are removed by that model too, with static permittivities, and its cell is lined up with the clean stack at the far atoms. The PAW files are Ge_d_GW, H, O and Si_GW. VASP's warning from BRMIX comes once, as a charged cell's run starts from neutral atoms' densities, and is harmless there. Where mixing didn't settle, a run went on by direct minimisation, and any error from FEXCP is that first try's.", "known_errors": "Against measurements, this study's HSE06 values (r²SCAN's at metals) were off on average by 0.32 eV (28.4%) in 55 shifts of atoms at interfaces or defects (with the right sign in 50 of the 51 of 0.3 eV or more), 0.33 eV (12.1%) in 16 shifts between layers (with the right sign in 16 of the 16 of 0.3 eV or more) and 0.42 eV (42% of a typical shift of 1 eV) in 38 lines counted from another element's or from a metal's Fermi level. Our marks are 25% with nine right signs in ten for each of the first two groups, and 0.5 eV for the third. By those, the first misses. Without GeO₂'s values, whose miss led us to change Ge's PAW file, the first group was 0.29 eV (26.6%) off, and the first misses. 49 more measured values have no calculated one. A measured peak's assignment to a bonding is itself often inferred, and some were measured on another shell, as Ga's and Ge's 3d. Of the shifts in the first two groups, Si's 36 were 0.20 eV (10.8%) off. As a test of the frozen core, HSE06's shifts between gas molecules were set against all-electron ΔSCF in PySCF: Si 2p was, on average over 5 shifts, 0.26 eV (12%) too large. In r²SCAN, a cell of twice the area moved six shifts in three clean stacks by up to 0.04 eV (4% of a shift of 1 eV), and a 4 × 4 mesh of k-points by up to 0.01. A shift between two layers includes this model's interface dipole. Its error can only be judged from the band offsets, which have the functional's own error too. Over this study's defects the size checks average 0.02, 0.03 and 0.07 eV at charges 0, ±1 and ±2 (about 9, 3 and 6% of the initial-state changes), though far-reaching forms have none. At ±3 and ±4, where few have one, the correction for the defect's images averages 0.4 eV (25%). No higher charge has one, so those are the least sure. ", "notes": ["No value is given where the hole pulls an empty level under the filled ones, and draws electrons into it, which sudden photoemission need not do. That is so in r²SCAN and PBEsol for Si60 in charge +1 and Si48 in charge +1."], "conventions": "A shift is positive where the binding energy is higher, and counts from a layer's mean line in the clean stack: Si 2p from that of the Si₀.₇₅Ge₀.₂₅. A mean line is that of the layer's regular inner atoms, with their mean initial state and the mean screening of up to three of them. A shift's initial-state part is that of the core's Kohn–Sham level in the ground state, and its final-state part is the rest, which comes from how the hole is screened. Each binding energy is calculated as a difference from the same line in a gas, and put on an absolute scale by the measured Si 2p at 107.3 eV in SiH₄ (as given in Ozaki, arXiv:1607.05544, 2016). A shift uses no measured value. The valence edge of Si₀.₇₅Ge₀.₂₅ is its bulk's, at the layer's middle in the clean stack, in each functional's own bands, and a crystal's includes spin–orbit coupling. Its distance from this cell's last filled level is our DFT code's, with r²SCAN's for PBEsol. A measurement from the Fermi level is higher by that level's height over the edge. An IAO charge is an atom's charge in our DFT code's intrinsic atomic orbitals, in HSE06, without the hole. Atoms keep their numbers in the clean stack. A depth counts from the plane that divides two layers, which an interface's own atoms can lie on either side of. Both interfaces are strained Si₀.₇₅Ge₀.₂₅(110) under SiO₂. Added atoms follow the last. A change is an atom's binding energy with the defect, less its own in the clean stack. Places in Å count from the defect's centre, with z across the layers. A size check is what a cell of twice the area, relaxed again, would add to a line's initial-state part, going by the potential at that atom in our DFT code's HSE06. The values don't include it.", "mean_lines_of_the_clean_stack": [{"line": "Si 2p", "layer": "Si₀.₇₅Ge₀.₂₅", "inner_atoms": 54, "of_which_a_hole_counts_in_the_mean": 1, "shift_eV": "the zero", "Si 2p binding energy from the valence edge of Si₀.₇₅Ge₀.₂₅, eV": {"HSE06": 99.41, "r²SCAN": 99.53, "PBEsol": 99.83}, "standard_deviation_of_their_initial_state_shifts_in_PBEsol_eV": 0.06, "slope_of_the_layer's_initial_state_shifts_along_z_in_PBEsol_eV_per_nm": 0.01, "part of the line that is screening by the other layers, in the continuum model, eV": 0.02}, {"line": "Si 2p", "layer": "amorphous SiO₂", "inner_atoms": 17, "of_which_a_hole_counts_in_the_mean": 3, "shift_eV": {"HSE06": 3.91, "r²SCAN": 4.02, "PBEsol": 3.64}, "Si 2p binding energy from the valence edge of Si₀.₇₅Ge₀.₂₅, eV": {"HSE06": 103.31, "r²SCAN": 103.55, "PBEsol": 103.47}, "standard_deviation_of_their_initial_state_shifts_in_PBEsol_eV": 0.13, "slope_of_the_layer's_initial_state_shifts_along_z_in_PBEsol_eV_per_nm": 0.03, "part of the line that is screening by the other layers, in the continuum model, eV": -0.26}], "the_same_atoms_in_the_clean_stack": [{"atom": "Si60", "place": "8.5 Å into the Si₀.₇₅Ge₀.₂₅ from interface 2", "bonds_angstrom": {"Si59": 2.351, "Si48": 2.353, "Si68": 2.355, "Ge58": 2.384}, "iao_charge": 0.02, "Si 2p shift, eV": {"HSE06": 0.01, "r²SCAN": 0.01, "PBEsol": 0.01}, "parts_of_PBEsol's_shift_eV": {"initial_state": 0.01, "final_state": 0.0}}, {"atom": "Si48", "place": "6.6 Å into the Si₀.₇₅Ge₀.₂₅ from interface 2", "bonds_angstrom": {"Si28": 2.352, "Si45": 2.353, "Si60": 2.353, "Si39": 2.356}, "iao_charge": 0.0, "Si 2p shift, eV": {"HSE06": 0.0, "r²SCAN": -0.01, "PBEsol": -0.01}, "parts_of_PBEsol's_shift_eV": {"initial_state": -0.04, "final_state": 0.03}}], "with_the_defect": [{"charge": "+1", "net_spin_moment_mu_B": 0, "Fermi levels at which our DFT code's HSE06 has it lowest of the charges that stayed at the defect, in eV over the valence edge of Si₀.₇₅Ge₀.₂₅ where that layer comes nearest, in a gap of 0.9 eV": [0.0, 0.47], "place": "7.8 Å into the Si₀.₇₅Ge₀.₂₅ from interface 2", "new_bonds_angstrom": {"Si48–H232": 1.6, "Si60–H232": 1.6}, "broken_bonds_angstrom": {"Si48–Si60": 3.1}, "atoms_with_a_hole": [{"atom": "Si60", "which": "bonded to the added H", "place": "8.8 Å into the Si₀.₇₅Ge₀.₂₅ from interface 2", "bonds_angstrom": {"H232": 1.595, "Si59": 2.333, "Si68": 2.343, "Ge58": 2.366}, "iao_charge": 0.23, "Si 2p shift, eV": {"HSE06": 1.09}, "change_eV": {"HSE06": 1.08}, "size_check_eV": 0.01}, {"atom": "Si48", "which": "bonded to the added H", "place": "6.3 Å into the Si₀.₇₅Ge₀.₂₅ from interface 2", "bonds_angstrom": {"H232": 1.605, "Si28": 2.323, "Si39": 2.342, "Si45": 2.343}, "iao_charge": 0.22, "Si 2p shift, eV": {"HSE06": 1.1}, "change_eV": {"HSE06": 1.1}, "size_check_eV": 0.01}], "near_atoms_angstrom": {"H232": [0.0, 0.0, 0.0], "Si60": [1.2, -0.01, 1.06], "Si48": [-0.53, -0.04, -1.51], "Si68": [-0.34, -0.02, 2.83], "Si45": [-1.75, 1.94, -1.25], "Si39": [-1.75, -2.03, -1.31], "Ge58": [2.4, -2.01, 0.65], "Si59": [2.43, 1.95, 0.74], "Si28": [1.12, -0.07, -3.15], "Si56": [-3.02, 1.85, 0.74], "Ge55": [-3.05, -1.95, 0.71], "Si66": [-1.68, -1.93, 2.67], "Si67": [-1.72, 1.86, 2.71], "Si44": [-0.3, 3.8, -1.22], "Si54": [1.01, 3.81, 0.73], "Si40": [-0.29, -3.87, -1.22], "Si50": [0.99, -3.92, 0.73]}, "PBEsol's initial-state changes of the near atoms' lines, with no hole, eV": {"Si60 2p": 0.89, "Si48 2p": 0.93, "Si68 2p": 0.32, "Si45 2p": 0.33, "Si39 2p": 0.32, "Ge58 2p": 0.35, "Si59 2p": 0.34, "Si28 2p": 0.38, "Si56 2p": 0.28, "Ge55 2p": 0.27, "Si66 2p": 0.27, "Si67 2p": 0.28, "Si44 2p": 0.27, "Si54 2p": 0.27, "Si40 2p": 0.27, "Si50 2p": 0.27}}, {"charge": "−1", "net_spin_moment_mu_B": 0, "Fermi levels at which our DFT code's HSE06 has it lowest of the charges that stayed at the defect, in eV over the valence edge of Si₀.₇₅Ge₀.₂₅ where that layer comes nearest, in a gap of 0.9 eV": [0.47, 0.9], "place": "8.5 Å into the Si₀.₇₅Ge₀.₂₅ from interface 2", "new_bonds_angstrom": {"Si60–H232": 1.65}, "atoms_with_a_hole": [{"atom": "Si60", "which": "bonded to the added H", "place": "8.5 Å into the Si₀.₇₅Ge₀.₂₅ from interface 2", "bonds_angstrom": {"H232": 1.649, "Si59": 2.335, "Si48": 2.337, "Si68": 2.342, "Ge58": 2.558}, "iao_charge": 0.1, "Si 2p shift, eV": {"HSE06": -0.46, "r²SCAN": -0.46, "PBEsol": -0.41}, "parts_of_PBEsol's_shift_eV": {"initial_state": -0.44, "final_state": 0.03}, "change_eV": {"HSE06": -0.47, "r²SCAN": -0.46, "PBEsol": -0.42}, "parts_of_PBEsol's_change_eV": {"initial_state": -0.45, "final_state": 0.03}, "size_check_eV": -0.01}, {"atom": "Si48", "which": "2.6 Å from the defect's centre", "place": "6.5 Å into the Si₀.₇₅Ge₀.₂₅ from interface 2", "bonds_angstrom": {"Si28": 2.336, "Si60": 2.337, "Si39": 2.337, "Si45": 2.349}, "iao_charge": -0.02, "Si 2p shift, eV": {"HSE06": -0.59, "r²SCAN": -0.58, "PBEsol": -0.49}, "parts_of_PBEsol's_shift_eV": {"initial_state": -0.5, "final_state": 0.01}, "change_eV": {"HSE06": -0.58, "r²SCAN": -0.57, "PBEsol": -0.49}, "parts_of_PBEsol's_change_eV": {"initial_state": -0.46, "final_state": -0.03}, "size_check_eV": 0.0}], "near_atoms_angstrom": {"H232": [0.0, 0.0, 0.0], "Si60": [0.97, -1.33, 0.01], "Si45": [-1.45, 0.22, -1.92], "Si67": [-1.51, 0.19, 1.98], "Si54": [1.27, 2.17, -0.01], "Si48": [-0.14, -1.73, -2.0], "Si68": [-0.14, -1.69, 2.04], "Si59": [2.66, 0.29, -0.01], "Si56": [-2.8, 0.2, 0.0], "Si44": [-0.08, 2.13, -1.93], "Ge63": [-0.13, 2.14, 1.94], "Ge58": [2.46, -3.41, -0.08], "Si66": [-1.47, -3.59, 1.94], "Si28": [1.29, -1.74, -3.85], "Si39": [-1.47, -3.65, -2.01], "Si70": [4.0, 0.24, 1.91], "Si46": [4.0, 0.23, -1.92]}, "PBEsol's initial-state changes of the near atoms' lines, with no hole, eV": {"Si60 2p": -0.45, "Si45 2p": -0.31, "Si67 2p": -0.31, "Si54 2p": -0.32, "Si48 2p": -0.46, "Si68 2p": -0.42, "Si59 2p": -0.42, "Si56 2p": -0.25, "Si44 2p": -0.26, "Ge63 2p": -0.26, "Ge58 2p": -0.57, "Si66 2p": -0.23, "Si28 2p": -0.26, "Si39 2p": -0.26, "Si70 2p": -0.23, "Si46 2p": -0.23}}], "agreement_of_the_functionals_on_the_changes": {"margin": 0.1, "all methods": {"on_each_atom's_sign": {"agree": 2, "disagree": 0}, "on_each_pair's_order": {"agree": 0, "disagree": 0, "too_close_to_tell": 1}}, "r²SCAN against HSE06": {"on_each_atom's_sign": {"agree": 2, "disagree": 0}, "on_each_pair's_order": {"agree": 1, "disagree": 0}, "mean_difference": 0.01, "mean_absolute_difference_as_percent_of_the_mean_size": 1.9, "mean_absolute_difference_in_changes_between_atoms_as_percent_of_their_mean_size": 0.0}, "PBEsol against HSE06": {"on_each_atom's_sign": {"agree": 2, "disagree": 0}, "on_each_pair's_order": {"agree": 0, "disagree": 0, "too_close_to_tell": 1}, "mean_difference": 0.07, "mean_absolute_difference_as_percent_of_the_mean_size": 13.3, "mean_absolute_difference_in_changes_between_atoms_as_percent_of_their_mean_size": 36.4}}, "median minutes for one hole on 32 CPUs, with each functional starting from the last one's orbitals": {"PBEsol": 3.7, "r²SCAN": 5.1, "HSE06": 24.1}, "run_times": ["single points of the ground state in VASP, in PBEsol, then r²SCAN, then HSE06, 3 runs (231 to 232 atoms): 2,144 to 2,601 s each on 32 vCPUs (AMD EPYC, Intel Xeon).", "single points with a core hole in VASP, in PBEsol, then r²SCAN, then HSE06, 10 runs (231 to 232 atoms): 1,481 to 2,469 s each on 32 vCPUs (AMD EPYC, Intel Xeon)."]}